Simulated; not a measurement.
{"material": "amorphous SiO₂/largely crystalline HfO₂ with an oxide layer of 50% Ge and 50% Lu, at 10.9×10¹⁴ cations/cm²", "family": "thinner and thicker dipole layers between amorphous silica and largely crystalline hafnia", "design": {"dopant": "Ge", "codopant": "Lu", "share": 50, "cations": 12}, "added_cations_1e14_per_cm2": {"Ge": 5.44, "Lu": 5.44}, "method": "Learned potentials made this structure. NEP89 quenched the two films, and PET-MAD relaxed them, and then, with every mass set to 25 u, melted the middle of the stack at 5000 K, held it at 3200 K for 4.5 ps, cooled it to 1400 K in 9 ps and then to 100 K, and relaxed it. r²SCAN at 500 eV (PAW, Γ point, dipole correction) then relaxed it for up to 12 steps, towards 0.12 eV/Å. Atoms tagged 0 stayed where the potentials put them, and those tagged 2 moved as one body. The undoped stacks' and crystalline oxides' values were calculated beforehand in the DFT code, with the same PAW files. A threshold shift is the vacuum step of a blank, which is the same stack with a layer of HfO₂, less this stack's. The blank's layer has as many cations as this one. What HSE06 adds to the blank is taken from a blank with eight. No cell was tested for whether bonds still join the silica to the hafnia.", "check_against_measurements": "At this dose the method failed its check. With La, Al and Y, mean shifts from the blank were 0.37 V off, where predicting no shift gives 0.29, though the three came out in the measured order. From the stack with no layer, which wasn't the check's zero, they were 0.20 V off. The measured values were interpolated or scaled from other doses, and the other elements and quantities are unchecked at this one. No measured shift was compared for Ge. No measured shift was compared for Lu.", "limits": "There is no silicon channel, gate metal or fixed charge, and the layer was put at the interface by hand. The potentials have no explicit long-range electrostatics. PET-MAD's energies favour large dipoles more than r²SCAN's do, so it probably exaggerates differences between layers. The slab's free faces can set its gap. The melt's height is fixed by an assumed volume for each oxide, which the added thickness mostly repeats.", "note": "This is one small glass. Its step scatters from glass to glass by 0.6 to 1.2 V, depending on the layer, so only the mean of many is a prediction. A state's shares are as the DFT code divides it among the atoms, and another division would give other shares.", "zero_of_the_shifts": "The blank only adds HfO₂ to HfO₂, which should shift nothing, yet its vacuum step lies 0.41 ± 0.05 V from that of the stack with no layer, for an unknown cause. So the zero of these shifts is unsure by about that much, and those from the blank were mostly more negative than the measured ones. This layer's mean shift is negative from the blank and positive from the stack with no layer, so the calculation doesn't show which way it moves a threshold.", "threshold_shift_of_all_cells_V": {"mean": -0.181, "standard_error": 0.082, "cells": 127, "mean_from_the_stack_with_no_layer": 0.219}, "r2SCAN": {"vacuum_step_hafnia_less_silica_eV": 0.089, "slab_gap_eV": 3.881, "highest_filled_state_shares": {"Si": 0.0, "O": 0.95, "Hf": 0.04, "Lu": 0.0, "Ge": 0.0}, "lowest_empty_state_shares": {"Si": 0.12, "O": 0.64, "Hf": 0.04, "Lu": 0.08, "Ge": 0.12}, "threshold_shift_V": -1.843, "largest_force_left_eV_per_angstrom": 0.05, "dopants": {"Ge": {"effective_coordination_number": 4.2, "oxygen_bond_angstrom": 1.785, "share_of_its_oxygens_on_Si": 0.12, "share_of_its_oxygens_on_Hf": 0.64}, "Lu": {"effective_coordination_number": 5.77, "oxygen_bond_angstrom": 2.25, "share_of_its_oxygens_on_Si": 0.31, "share_of_its_oxygens_on_Hf": 0.46}}, "Si_O_Si_bridges": 44, "oxygens_on_one_Si": 9, "O_O_bonds": 0}, "structure_from_the_learned_potentials": {"cell_angstrom": [10.5, 10.5, 30.0], "elements": "Si O O O O O O O O O Si O Si O O Si Si Si O O O O Si O O O O O Si O O Si O O O Si Si O O O O O O O O Si O Si O O Si Si Si O Si Si Si Si O O Si O O Si O O O Si O O Si O O O Hf Hf Hf O O Hf Hf O O O O Hf O O O Hf O O Hf O O O Hf O O Hf Hf Hf O Hf O O O O Hf O Hf O O O Hf Hf O O O O Hf O Hf O Hf O O O O Hf O O O O O O O Hf O O O O Hf Hf Lu Ge Ge Ge O Ge O O Lu O Lu O O O Ge Lu O Lu O O O O O O O O Lu O O O O O Ge", "tags": "101111111000101100001001001001001111110001001000101111111000110011000111211211111111222211121212121221211221222221112122212122121222112111211222111111111111111111111111111111111", "positions_angstrom": [[5.759, 4.619, 12.173], [1.604, 3.578, 8.534], [9.048, 1.608, 9.55], [0.536, 2.743, 10.722], [7.409, 5.436, 12.083], [8.068, 9.776, 9.878], [6.904, 0.064, 12.367], [5.57, 4.878, 10.516], [5.528, 9.478, 10.445], [5.848, 6.997, 8.897], [1.526, 3.075, 7.001], [8.261, 9.441, 5.27], [9.464, 0.945, 13.571], [1.726, 1.472, 6.936], [9.768, 6.699, 11.833], [0.696, 6.714, 11.033], [8.939, 3.014, 5.916], [4.393, 4.19, 6.943], [9.164, 0.213, 7.393], [5.529, 4.785, 5.884], [4.021, 1.209, 10.351], [5.599, 0.946, 6.098], [9.341, 0.075, 5.775], [9.907, 0.875, 12.025], [7.541, 5.536, 7.454], [2.897, 3.779, 6.337], [5.061, 2.948, 12.073], [0.413, 10.182, 5.513], [8.28, 0.438, 8.713], [1.885, 6.631, 12.242], [4.138, 5.215, 8.176], [7.196, 8.347, 5.902], [0.876, 5.348, 10.223], [7.47, 8.1, 11.833], [0.686, 0.165, 9.899], [10.288, 1.335, 10.548], [1.455, 9.348, 9.392], [6.247, 4.128, 13.723], [1.435, 9.415, 7.753], [3.192, 10.084, 5.865], [8.231, 4.339, 5.213], [9.131, 9.961, 14.051], [5.116, 2.912, 7.639], [6.744, 0.899, 8.428], [8.284, 6.674, 9.729], [7.1, 5.345, 5.894], [7.702, 2.66, 6.94], [7.386, 6.855, 8.398], [2.946, 9.38, 9.99], [7.171, 6.848, 5.214], [1.471, 3.866, 10.074], [4.821, 5.889, 9.496], [3.663, 2.404, 11.403], [8.362, 2.134, 13.77], [4.301, 10.213, 9.709], [8.184, 6.69, 11.353], [7.001, 9.563, 11.129], [1.708, 10.411, 6.497], [7.702, 8.119, 7.431], [9.097, 1.572, 5.124], [3.558, 6.832, 12.039], [0.358, 1.494, 14.411], [4.488, 10.1, 8.094], [6.295, 1.896, 7.237], [0.811, 7.99, 10.049], [0.259, 4.021, 13.195], [5.653, 8.899, 5.92], [4.717, 10.113, 6.485], [10.487, 3.394, 6.427], [2.951, 3.708, 10.723], [4.242, 8.804, 14.295], [3.76, 6.71, 10.441], [4.685, 6.038, 24.876], [6.432, 2.559, 21.264], [2.027, 7.76, 16.951], [6.124, 9.541, 23.349], [0.402, 9.754, 19.551], [0.397, 7.488, 15.416], [8.381, 6.671, 14.764], [7.235, 0.906, 20.423], [5.069, 9.431, 18.866], [4.339, 10.474, 14.284], [8.675, 5.862, 20.593], [6.175, 7.741, 19.16], [2.243, 6.04, 24.824], [0.873, 2.54, 23.344], [9.935, 9.54, 24.875], [5.009, 0.791, 23.058], [2.978, 4.536, 18.636], [7.657, 8.637, 14.553], [9.542, 0.73, 19.902], [10.258, 7.79, 23.061], [0.589, 0.884, 16.627], [5.01, 7.789, 23.062], [4.444, 5.616, 12.768], [10.259, 4.291, 23.06], [2.613, 7.755, 20.851], [2.243, 2.54, 24.817], [7.052, 10.455, 18.466], [8.789, 4.288, 24.453], [6.126, 2.54, 23.354], [7.312, 4.338, 20.726], [9.935, 6.039, 24.875], [7.486, 7.664, 20.676], [4.51, 10.364, 17.192], [5.009, 4.289, 23.061], [2.285, 0.788, 22.862], [7.63, 3.812, 16.073], [0.874, 6.041, 23.349], [2.243, 9.544, 24.822], [3.537, 4.287, 24.45], [7.494, 2.542, 24.831], [7.537, 4.285, 22.868], [8.205, 8.686, 16.473], [2.313, 4.31, 20.589], [10.315, 6.429, 19.614], [7.537, 0.795, 22.869], [0.862, 2.65, 21.11], [7.536, 7.79, 22.868], [4.684, 9.539, 24.873], [3.537, 0.788, 24.447], [8.559, 2.952, 19.886], [6.123, 6.038, 23.351], [1.389, 7.867, 19.249], [3.538, 7.788, 24.451], [7.494, 9.543, 24.822], [6.81, 9.563, 21.155], [2.287, 4.291, 22.863], [1.147, 9.347, 21.322], [8.788, 7.789, 24.452], [9.937, 2.538, 24.873], [10.258, 0.789, 23.057], [1.05, 6.129, 21.21], [3.717, 7.851, 18.158], [4.684, 2.537, 24.876], [4.934, 2.322, 15.427], [3.536, 2.805, 20.877], [3.314, 0.88, 20.85], [7.494, 6.041, 24.824], [0.494, 2.337, 18.014], [6.264, 6.046, 21.258], [2.286, 7.789, 22.867], [0.874, 9.54, 23.348], [8.789, 0.789, 24.452], [1.308, 4.385, 17.368], [1.432, 2.78, 13.618], [7.094, 4.954, 17.226], [9.561, 6.556, 16.21], [0.401, 4.398, 19.373], [10.257, 2.501, 19.714], [8.409, 6.118, 17.548], [0.854, 9.6, 17.407], [4.532, 4.426, 15.131], [2.437, 3.831, 14.625], [4.675, 5.984, 18.769], [2.423, 1.384, 16.026], [3.896, 9.25, 20.595], [5.481, 5.504, 16.687], [4.056, 0.85, 15.864], [8.495, 4.33, 14.219], [3.833, 8.224, 12.786], [1.251, 5.765, 14.353], [3.066, 8.45, 15.338], [10.207, 4.907, 15.625], [5.714, 8.189, 14.526], [3.573, 6.022, 20.662], [2.539, 5.872, 16.115], [1.983, 0.539, 19.477], [6.827, 0.073, 15.386], [0.394, 6.406, 17.624], [6.276, 1.536, 13.82], [9.122, 0.92, 16.706], [2.583, 1.921, 12.56], [6.494, 4.611, 18.872], [9.293, 8.267, 19.827], [5.181, 0.748, 19.918], [7.777, 10.367, 16.868]]}, "structure_after_r2SCAN": {"cell_angstrom": [10.5, 10.5, 30.0], "elements": "Si O O O O O O O O O Si O Si O O Si Si Si O O O O Si O O O O O Si O O Si O O O Si Si O O O O O O O O Si O Si O O Si Si Si O Si Si Si Si O O Si O O Si O O O Si O O Si O O O Hf Hf Hf O O Hf Hf O O O O Hf O O O Hf O O Hf O O O Hf O O Hf Hf Hf O Hf O O O O Hf O Hf O O O Hf Hf O O O O Hf O Hf O Hf O O O O Hf O O O O O O O Hf O O O O Hf Hf Lu Ge Ge Ge O Ge O O Lu O Lu O O O Ge Lu O Lu O O O O O O O O Lu O O O O O Ge", "tags": "101111111000101100001001001001001111110001001000101111111000110011000111211211111111222211121212121221211221222221112122212122121222112111211222111111111111111111111111111111111", "positions_angstrom": [[5.806, 4.662, 12.114], [1.604, 3.578, 8.534], [9.039, 1.631, 9.514], [0.485, 2.852, 10.673], [7.466, 5.471, 11.987], [8.107, 9.753, 9.829], [6.998, 0.127, 12.274], [5.605, 4.895, 10.466], [5.566, 9.481, 10.42], [5.848, 6.997, 8.897], [1.526, 3.075, 7.001], [8.261, 9.441, 5.27], [9.561, 0.983, 13.444], [1.726, 1.472, 6.936], [9.826, 6.722, 11.784], [0.744, 6.796, 10.978], [8.939, 3.014, 5.916], [4.393, 4.19, 6.943], [9.164, 0.213, 7.393], [5.529, 4.785, 5.884], [4.094, 1.247, 10.298], [5.599, 0.946, 6.098], [9.341, 0.075, 5.775], [10.006, 0.845, 11.907], [7.541, 5.536, 7.454], [2.897, 3.779, 6.337], [5.111, 3.007, 12.0], [0.413, 10.182, 5.513], [8.28, 0.438, 8.713], [1.953, 6.755, 12.148], [4.138, 5.215, 8.176], [7.196, 8.347, 5.902], [0.959, 5.448, 10.143], [7.533, 8.131, 11.797], [0.783, 0.318, 9.772], [10.325, 1.411, 10.465], [1.483, 9.427, 9.384], [6.325, 4.189, 13.633], [1.435, 9.415, 7.753], [3.192, 10.084, 5.865], [8.231, 4.339, 5.213], [9.253, 9.994, 13.915], [5.116, 2.912, 7.639], [6.744, 0.899, 8.428], [8.333, 6.705, 9.687], [7.1, 5.345, 5.894], [7.702, 2.66, 6.94], [7.386, 6.855, 8.398], [2.966, 9.422, 10.001], [7.171, 6.848, 5.214], [1.487, 3.933, 10.063], [4.827, 5.892, 9.472], [3.722, 2.442, 11.344], [8.493, 2.205, 13.586], [4.334, 10.231, 9.71], [8.247, 6.728, 11.31], [7.047, 9.583, 11.087], [1.708, 10.411, 6.497], [7.702, 8.119, 7.431], [9.097, 1.572, 5.124], [3.624, 6.921, 11.96], [0.45, 1.537, 14.265], [4.488, 10.1, 8.094], [6.295, 1.896, 7.237], [0.784, 8.104, 10.038], [0.478, 4.091, 13.013], [5.653, 8.899, 5.92], [4.717, 10.113, 6.485], [10.487, 3.394, 6.427], [2.975, 3.74, 10.681], [4.383, 8.933, 14.134], [3.775, 6.747, 10.368], [4.901, 6.123, 24.57], [6.641, 2.658, 20.971], [2.227, 7.845, 16.768], [6.34, 9.626, 23.044], [0.581, 9.815, 19.278], [0.562, 7.557, 15.159], [8.506, 6.728, 14.578], [7.426, 1.0, 20.16], [5.287, 9.51, 18.652], [4.518, 10.593, 14.085], [8.903, 5.948, 20.327], [6.413, 7.823, 18.871], [2.459, 6.125, 24.519], [1.089, 2.626, 23.038], [10.152, 9.625, 24.57], [5.225, 0.876, 22.752], [3.218, 4.637, 18.332], [7.776, 8.684, 14.391], [9.746, 0.812, 19.606], [10.474, 7.876, 22.756], [0.747, 0.908, 16.4], [5.226, 7.874, 22.757], [4.475, 5.68, 12.695], [10.475, 4.376, 22.754], [2.819, 7.835, 20.552], [2.459, 2.626, 24.512], [7.241, 10.55, 18.242], [9.006, 4.374, 24.147], [6.343, 2.625, 23.048], [7.558, 4.416, 20.454], [10.152, 6.125, 24.57], [7.717, 7.752, 20.39], [4.689, 10.424, 16.989], [5.225, 4.374, 22.756], [2.501, 0.873, 22.556], [7.836, 3.853, 15.882], [1.09, 6.126, 23.044], [2.459, 9.629, 24.517], [3.753, 4.373, 24.144], [7.71, 2.628, 24.526], [7.753, 4.371, 22.563], [8.342, 8.748, 16.295], [2.529, 4.39, 20.294], [10.523, 6.486, 19.316], [7.753, 0.88, 22.563], [1.078, 2.704, 20.817], [7.752, 7.875, 22.562], [4.9, 9.624, 24.568], [3.753, 0.873, 24.142], [8.789, 3.054, 19.592], [6.34, 6.124, 23.046], [1.58, 7.939, 18.959], [3.754, 7.874, 24.146], [7.71, 9.628, 24.517], [6.994, 9.636, 20.855], [2.503, 4.377, 22.558], [1.364, 9.429, 21.022], [9.004, 7.874, 24.146], [10.154, 2.624, 24.567], [10.474, 0.874, 22.752], [1.25, 6.221, 20.91], [3.915, 7.907, 17.975], [4.901, 2.622, 24.57], [5.051, 2.429, 15.323], [3.733, 2.883, 20.564], [3.487, 0.96, 20.55], [7.71, 6.126, 24.519], [0.7, 2.409, 17.733], [6.47, 6.127, 20.928], [2.502, 7.875, 22.562], [1.09, 9.625, 23.042], [9.006, 0.875, 24.147], [1.554, 4.414, 17.071], [1.549, 2.814, 13.563], [7.317, 5.026, 17.006], [9.749, 6.627, 15.976], [0.64, 4.463, 19.086], [10.473, 2.573, 19.422], [8.644, 6.176, 17.345], [0.993, 9.618, 17.144], [4.61, 4.554, 15.066], [2.47, 3.822, 14.681], [4.952, 6.079, 18.605], [2.557, 1.362, 15.76], [4.104, 9.336, 20.362], [5.727, 5.634, 16.48], [4.212, 0.923, 15.693], [8.644, 4.401, 14.034], [3.942, 8.322, 12.644], [1.424, 5.828, 14.175], [3.209, 8.633, 15.181], [10.351, 4.981, 15.394], [5.831, 8.275, 14.364], [3.769, 6.089, 20.422], [2.813, 5.986, 15.817], [2.189, 0.588, 19.147], [6.968, 0.161, 15.209], [0.642, 6.446, 17.338], [6.395, 1.647, 13.713], [9.285, 0.999, 16.479], [2.668, 1.944, 12.495], [6.702, 4.643, 18.618], [9.505, 8.34, 19.53], [5.369, 0.843, 19.663], [7.952, 10.446, 16.656]]}, "run_times": ["melt and quench of 2 cells with the learned potential PET-MAD, 64 runs (177 atoms): 4,263 to 6,006 s each on 4 vCPUs (AMD EPYC).", "r²SCAN relaxation, 127 runs (177 atoms): 154 to 1,325 s each on 16 vCPUs (AMD EPYC, Intel Xeon).", "HSE06 single point, 4 runs (177 atoms): 616 to 988 s each on 16 vCPUs (AMD EPYC, Intel Xeon).", "r²SCAN relaxation (177 atoms): 655 s on 16 vCPUs (Intel Xeon)."]}